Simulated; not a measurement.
{"formula": "Ba2Sr2Mg", "space_group": "I4/mmm", "property": "magnetic ground state among collinear orders", "method": {"name": "r²SCAN", "program": "dft", "known_error": "On metals with no moment on V to Ni or in an f shell in our tests, it told rightly whether a magnet has a net moment or is an antiferromagnet in 4 of 7, gave moments to 7 of 18 that have no magnetic order, and made weak magnets' moments several times too large. Its competing phases and elements may have used one too. Put on one zero, their energies agreed within 0.13 meV per atom in nine of ten, but about one magnetic run in fifty ended in another state."}, "notes": ["The moments are spins alone, and a site's is that within a sphere whose radius is about 0.4 of its atom's shortest bond.", "r²SCAN can give a metal moments that are too large, or that the real one lacks, and can choose the wrong order."], "caution": "Some of these results are doubtful; see the notes after them.", "structure": {"cell": {"a": 4.373, "c": 27.996}, "sites": [["Ba", "4e", 0, 0, 0.4244], ["Sr", "4e", 0, 0, 0.1956], ["Mg", "2a", 0, 0, 0]], "relaxed_in": "r²SCAN", "starting_structure": "a calculated one from the Alexandria database"}, "values": {"magnetic_order": "ferromagnetic", "kind_of_order_is_decided_in_this_method": false, "net_moment_μB_per_formula_unit": 0.51, "magnetisation_T": 0.022, "site_moments_μB": {"Ba": 0.03, "Mg": 0.09}, "spin_polarisation_at_fermi_level_percent": -13, "list_of_orders": [{"order": "parallel spins", "energy_meV_per_magnetic_atom": 0}, {"order": "no moments", "energy_meV_per_magnetic_atom": 34}]}, "ground_state": {"method": "r²SCAN", "program": "dft", "energy_above_hull_meV_per_atom": 21}, "notes_on_the_results": {"notes": ["By their coarse meshes of k-points, the list's energies can be several meV off.", "The polarisation is averaged over about 0.1 eV, and is negative since it favours the minority spin.", "The magnetic order is undecided, since no order with opposed spins was tried. The values are for parallel spins.", "This is the lowest state found from two collinear starts. The list's distances and energies, per Mg, are from rougher runs with fewer k-points, on the structure relaxed from parallel spins. With the two compared states relaxed and with the full k-points, the best other state lies 27 meV per Mg higher. Most of the moment lies outside the spheres of the atoms that count as magnetic, so these energies aren't couplings between those atoms' spins."]}}